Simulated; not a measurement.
{"formula": "Ga7AlSb8", "space_group": "F-43m", "property": "point defect", "of": {"defect": "Ga on Al's site"}, "method": {"name": "DD-RSH-CAM supercell at one k-point, with the atoms relaxed from where r²SCAN+rVV10 left them after a search in PBEsol, and corrected for its size, with r²SCAN+rVV10's changes of energy in a larger supercell of 128 atoms", "program": "VASP 6.6.1, with our DFT code for the band gap and the permittivities, and pydefect 0.10.1 for the correction", "known_error": "This sort of defect wasn't checked systematically, but donors' levels deeper than 0.1 eV were 0.4 eV from measured ones on average, and anion vacancies' 0.2 eV; those tests had no larger supercell and no relaxation in the hybrid."}, "notes": ["Charges from +2 to −2 were calculated, in a supercell of 64 atoms whose images lie 12.2 Å apart. There, at one mean-value k-point, away from Γ, VASP relaxed 14 defect structures with PBEsol, and then, with r²SCAN+rVV10, the best at each charge that the defect held. A relaxation stops, often at its first step in the second functional, once it is predicted to gain under 4 meV more in the first or 8 meV in the second, and that gain is counted. One that runs out of steps may have up to 50 meV left. The size correction (after Kumagai and Oba) uses a static permittivity of 15.6.", "An electron that might trap itself beside it wasn't sought. Only the nearest neighbours are listed, so longer bonds may be left out.", "The remaining notes are on the crystal's structure and ground state.", "Without spin–orbit coupling, a narrow gap in r²SCAN+rVV10 of a compound of Sb, Te, Hg or Tl can be too wide as well as too narrow.", "With spin–orbit coupling a gap in r²SCAN+rVV10 is usually too narrow, so it needn't be nearer the real one than the gap without."], "structure": {"cell": {"a": 12.222}, "sites": [["Ga", "4a", 0, 0, 0], ["Ga", "24g", 0.0002, 0.25, 0.25], ["Al", "4b", 0.5, 0.5, 0.5], ["Sb", "16e", 0.3746, 0.3746, 0.3746], ["Sb", "16e", 0.875, 0.875, 0.875]], "relaxed_in": "r²SCAN+rVV10", "starting_structure": "an ordered model of a disordered alloy, made by putting other elements into a structure from the Materials Project or the Crystallography Open Database and relaxing it with the learned potential PET-OMat"}, "values": {"host_band_gap_eV": 1.03, "stable_charges": [0], "transition_levels": []}, "ground_state": {"method": "r²SCAN+rVV10", "program": "our DFT code", "energy_above_hull_meV_per_atom": 1, "magnetic_order": "none"}, "notes_on_the_results": {"notes": ["VASP then relaxed the perfect cell and one of the defect's structures in DD-RSH-CAM, on the same lattice but without dispersion forces. The perfect cell's atoms moved by up to 0.02 Å, which gained 0.01 eV, and the defect's structures were given the same moves beforehand. The valence-band top is the perfect cell's highest level, moved by r²SCAN's step from its k-point to the true top, and the gap of 1.0 eV is DD-RSH-CAM's by our DFT code. These values leave out spin–orbit coupling, which narrows the ground state's gap by 0.21 eV. DD-RSH-CAM's share of exact exchange falls from 100% at short range to 7% at long range, which is the inverse of the crystal's electronic permittivity, and is half way between at 0.4 Å.", "With r²SCAN+rVV10, VASP also relaxed the states that are stable or nearly so in a larger supercell, of 128 atoms whose images lie 17.3 Å apart, and corrected them likewise. That changed their energies by 0.00 eV at 0. DD-RSH-CAM wasn't run in that cell, and its energies at those charges are given the same changes.", "The defect is neutral at every Fermi level, with no level found in the gap. No positive state was found to be stable in the gap. No negative state was found to be stable in the gap.", "Counting from the valence-band top, the study from r²SCAN+rVV10's energies, in HSE06's gap of 0.9 eV, has no level in the gap.", "At a charge of 0, it has 4 Sb at 2.65 Å, where Al had 4 Sb at 2.64 Å.", "The defect's own relaxation in DD-RSH-CAM gained 0.01 eV at 0."]}, "run_times": {"this_property": ["Our DFT code, r²SCAN DFPT permittivity and Born charges with their ground state (16 atoms, 5×5×5 k-mesh, further k-points of its own for the field's response): 93 s on 16 vCPUs (AMD EPYC).", "Our DFT code, RPA@r²SCAN dielectric matrix at one q-point with its ground state (16 atoms, 1 k-point, 1,904 empty bands, 150 eV screening cutoff): 34 s on 16 vCPUs (AMD EPYC).", "Our DFT code, DD-RSH-CAM single point (16 atoms, 4×4×4 k-mesh): 86 s on 16 vCPUs (AMD EPYC).", "Our DFT code, DD-RSH-CAM's screened stand-in single point with band energies (16 atoms, 4×4×4 k-mesh, bands at 1 k-point): 2.6 min on 16 vCPUs (Intel Xeon).", "Our DFT code, r²SCAN single point, 2 runs (16 atoms): 11 s (3×3×3 k-mesh) and 19 s (5×5×5 k-mesh) on 4 vCPUs (AMD EPYC).", "Our DFT code, r²SCAN single point with band energies (16 atoms, 4×4×4 k-mesh, bands at 32 k-points): 13 s on 16 vCPUs (AMD EPYC).", "Our DFT code, r²SCAN single point with band energies, 3 runs (16 atoms, 4×4×4 k-mesh): from 15 s (bands at 4 k-points) to 25 s (bands at 11 k-points) on 4 vCPUs (AMD EPYC), summing to 61 s.", "Our DFT code, HSE06 single point with band energies (16 atoms, 4×4×4 k-mesh, bands at 1 k-point): 1.8 min on 16 vCPUs (AMD EPYC).", "Our DFT code, r²SCAN DFPT Γ-point phonons, permittivity and Born charges with their ground state (16 atoms, 5×5×5 k-mesh, further k-points of its own for the field's response): 2.7 min on 16 vCPUs (AMD EPYC).", "pydefect, finite-size charge corrections, 11 runs: 2 to 3 s each on 4 vCPUs (Intel Xeon), summing to 29 s.", "Its runs, timed or not, include those on the perfect crystal, and the semilocal search for the defect's structures."]}}